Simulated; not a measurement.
{"formula": "C8H9BrO2", "space_group": "Pnma", "property": "effective masses", "method": {"name": "r²SCAN+rVV10 without spin–orbit coupling or phonons, as the bare bands' conductivity masses, averaged over each edge's carriers at 300 K", "program": "The DFT code and BoltzTraP2 26.3.1", "known_error": "We have no test on crystals of molecules or on bands as narrow as its electrons', whose masses depend strongly on the functional, and whose real carriers often hop as small polarons."}, "notes": ["A carrier's mass is the harmonic mean over directions.", "The distance to the next band is the least at one k-point, among the states within 0.1 eV of the edge.", "Values are capped at 50 mₑ. A heavier mass is only rough, and the interpolation's noise can make it far too light.", "Coordinates of k are in the reciprocal axes of the conventional cell.", "The remaining notes are on the crystal's structure and ground state.", "In a crystal of molecules, the gap in r²SCAN+rVV10 was typically 35 to 45% narrower than by G₀W₀ in our tests."], "structure": {"cell": {"a": 11.79, "b": 13.254, "c": 4.992}, "sites": [["C", "4c", 0.0651, 0.25, 0.1134], ["C", "4c", 0.4041, 0.25, 0.7915], ["C", "8d", 0.0266, 0.1583, 0.0181], ["C", "8d", 0.0545, 0.6596, 0.1862], ["C", "8d", 0.1704, 0.5615, 0.4796], ["H", "4c", 0.3435, 0.25, 0.954], ["H", "8d", 0.056, 0.0867, 0.0958], ["H", "8d", 0.1373, 0.5944, 0.6643], ["H", "8d", 0.1865, 0.0186, 0.5084], ["H", "8d", 0.249, 0.5998, 0.4225], ["O", "8d", 0.0885, 0.5672, 0.2701], ["Br", "4c", 0.1784, 0.25, 0.3869]], "relaxed_in": "r²SCAN+rVV10", "starting_structure": "a measured one from the Crystallography Open Database"}, "values": {"electron_mass_mₑ": 4.3, "electron_masses_by_direction_mₑ": {"along a": 2.8, "along c": 2.9, "along b": "over 50"}, "electron_density_of_states_mass_mₑ": 7.3, "effective_density_of_conduction_states_at_300_K_per_cm3": 4.9e+20, "conduction_bottom_at": "zone-boundary point k = (0, 0.5, 0.5)", "distance_to_the_next_conduction_band_eV": 0.0, "hole_mass_mₑ": 2.8, "hole_masses_by_direction_mₑ": {"along c": 1.8, "along a": 2.7, "along b": 7.9}, "hole_density_of_states_mass_mₑ": 3.4, "effective_density_of_valence_states_at_300_K_per_cm3": 1.6e+20, "valence_top_at": "Γ", "distance_to_the_next_valence_band_eV": 0.0}, "ground_state": {"method": "r²SCAN+rVV10", "program": "dft", "energy_above_hull_meV_per_atom": 241, "magnetic_order": "none"}, "notes_on_the_results": {"notes": ["Electrons, whose edge lies at the zone-boundary point k = (0, 0.5, 0.5): 2.83 mₑ along a, 2.93 along c and 150 along b, with a harmonic mean of 4.28. Their density-of-states mass, with all bands and valleys, is 7.28 mₑ. Two bands meet at the edge, to within 5 meV."]}, "run_times": {"this_property": ["r²SCAN+rVV10 single point with band energies, 7 runs (80 atoms, 12 k-points): from 7 s (bands at 1 k-point) to 2.6 min (bands at 245 k-points) on 16 vCPUs, summing to 8.3 min.", "BoltzTraP2, band interpolation and Boltzmann transport (80 atoms, 12 bands, 383 irreducible k-points): 6 s on 4 vCPUs (Intel Xeon).", "Together these used 2.2 vCPU-hours."]}}